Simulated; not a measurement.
{"formula": "RbK2LiCl4", "space_group": "Cmcm", "property": "relaxed structure and formation energy", "method": {"name": "r²SCAN+rVV10", "program": "dft"}, "notes": ["A learned potential took the relaxation's first steps, and DFT finished it. No distortion of lower symmetry was looked for, except any that an order of spins or orbitals brings, so the crystal may be unstable against one.", "The hull is built from a list of measured and predicted phases of these elements, in the same method. Most of those were relaxed by a learned potential and then loosely by DFT, which in a few left the potential's cell as it was.", "A label such as Cl1 counts that element's sites, in the structure's order.", "The formation energy is relative to bcc Rb, bcc K, bcc Li and Cl₂ molecules.", "Our list of phases has no other structure of this formula, so none was compared.", "The gap of a halide in r²SCAN+rVV10 is typically 25 to 35% too narrow, by our tests."], "values": {"formation_energy_eV_per_atom": -2.222, "energy_above_hull_meV_per_atom": 25, "cohesive_energy_eV_per_atom": 3.42, "band_gap_eV": 5.59, "gap_is_direct": true, "least_direct_gap_eV": 5.59, "density_g_per_cm3": 2.23, "volume_Å3_per_atom": 29.07, "magnetic_order": "none", "dimensions_of_bonding": 3, "is_polar": false, "nearest_neighbours_Å": {"Li–Cl": 2.32, "K–Cl": 3.0, "Rb–Cl": 3.36}, "neighbours": {"Rb": "8 Cl (4 at 3.36, 2 at 3.40 and 2 at 4.05 Å) and 3 Li (1 at 3.91 and 2 at 3.95 Å) [1 more Cl at 4.59 Å]", "K": "6 Cl at 3.00 to 3.12 Å [KCl₆ octahedron, angles 78 to 94°]", "Li": "4 Cl (2 at 2.32 and 2 at 2.49 Å) [LiCl₄ tetrahedron, angles 102 to 119°]", "Cl1": "4 K at 3.00 Å and 2 Rb at 4.05 Å", "Cl2": "2 Li at 2.49 Å (119° apart), 2 K at 3.12 Å and 2 Rb at 3.40 Å", "Cl3": "1 Li at 2.32 Å, 3 K (1 at 3.05 and 2 at 3.11 Å) and 2 Rb at 3.36 Å"}, "shortest_distances_of_other_pairs_Å": {"K–Li": 3.72}, "lowest_mixture_of_other_formulas": [{"formula": "KCl", "space_group": "Fm-3m", "share_of_atoms": 0.5, "formation_energy_eV_per_atom": -2.288, "structure_is_from": "the Materials Project"}, {"formula": "RbLiCl2", "space_group": "Cmcm", "share_of_atoms": 0.5, "formation_energy_eV_per_atom": -2.208, "structure_is_from": "the Materials Project"}], "energy_above_that_mixture_meV_per_atom": 25}, "structure": {"cell": {"a": 4.278, "b": 14.453, "c": 15.044}, "sites": [["Rb", "4c", 0, 0.1033, 0.25], ["K", "8f", 0, 0.3644, 0.0499], ["Li", "4c", 0, 0.833, 0.25], ["Cl", "4a", 0, 0, 0], ["Cl", "4c", 0, 0.4206, 0.25], ["Cl", "8f", 0, 0.268, 0.6301]], "relaxed_in": "r²SCAN+rVV10", "before_relaxation": {"source": "a calculated one from the Alexandria database", "space_group": "Cmcm", "cell": {"a": 4.36, "b": 14.815, "c": 15.482}, "sites": [["Rb", "4c", 0, 0.1049, 0.25], ["K", "8f", 0, 0.3651, 0.0496], ["Li", "4c", 0, 0.8315, 0.25], ["Cl", "4a", 0, 0, 0], ["Cl", "4c", 0, 0.4191, 0.25], ["Cl", "8f", 0, 0.2673, 0.6306]]}}, "notes_on_the_results": {"notes": ["Through its 4 Cl, Li shares corners with 2 Li (Li–Cl–Li 119°). That count leaves out Rb and K.", "No moments survive from a start with parallel spins.", "The band gap is direct, at Γ."], "on_the_method": {"known_error": "On compounds with a large volume per atom in our tests, it missed measured formation enthalpies by 0.06 eV per atom and volumes by 1.7% on average. Its competing phases and elements may have used any of our builds. Put on one zero, their energies agreed within 0.13 meV per atom in nine of ten, but about one magnetic run in fifty ended in another state."}}, "run_times": {"relaxation_and_ground_state": ["The learned potential PET-MAD, first guess at the structure, which DFT may not use (16 atoms): 15 s on 4 vCPUs (AMD EPYC).", "r²SCAN+rVV10 single point (16 atoms, 24 k-points, spin-polarised): 53 s on 4 vCPUs (Intel Xeon).", "r²SCAN+rVV10 single point (16 atoms, 96 k-points): 9 s on 16 vCPUs (Intel Xeon).", "r²SCAN+rVV10 relaxation (16 atoms, 24 k-points, 5 steps): 7 s on 16 vCPUs (AMD EPYC).", "r²SCAN+rVV10 single point with band energies (16 atoms, 24 k-points, bands at 60 k-points): 8 s on 16 vCPUs (AMD EPYC).", "r²SCAN+rVV10 single point with band energies (16 atoms, 24 k-points, bands at 5 k-points): 23 s on 4 vCPUs (Intel Xeon).", "Together these used 12 vCPU-minutes."]}}